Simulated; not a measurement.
{"formula": "Pr2Ni2Sn", "space_group": "Immm", "property": "surface energy and work function", "of": {"face": "(0 1 1)", "termination": "PrNi, with Sn at 1.41 Å beneath it as cut"}, "method": {"name": "r²SCAN on a slab", "program": "our DFT code", "known_error": "In our r²SCAN tests, work functions were 0.2 eV too low on average and up to 0.7 (37 faces of 16 crystals), and five elements' mean surface energies within 21% of measurement; compounds' are untested."}, "notes": ["The slab has no spin, so any moment that Ni would take up at the face is left out.", "The surface stress is rough: in our test on one face of a metal, it went from 0.8 to 1.9 N/m with the mesh and the thickness.", "The slab is bare and stoichiometric. A learned potential (PET-OMat) chose its cut and starting positions, from which r²SCAN relaxed it. A reconstruction may have been missed, and no other thickness was tried.", "The values leave out spin–orbit coupling.", "The remaining notes are on the crystal's structure and ground state.", "Pr is calculated as trivalent, with its 4f electrons held in the core, so their moment and levels are left out. Its PAW file is pslibrary's, regenerated with an added f projector that was set by agreement with VASP.", "The ground state's values with spin–orbit coupling are our DFT code's without it, plus the changes that VASP finds in r²SCAN, since our DFT code can't add it with our PAW files that hold 4f electrons in the core."], "values": {"surface_energy_J_per_m2": 1.13, "work_function_eV": 2.55, "tensile_surface_stress_averaged_over_directions_N_per_m": 1.1, "outer_atoms_move_out_from_slab_middle_A": {"Ni": -0.44, "Pr": 0.05}}, "structure": {"cell": {"a": 4.351, "b": 5.735, "c": 8.731}, "sites": [["Pr", "4i", 0, 0, 0.2983], ["Ni", "4g", 0, 0.2895, 0], ["Sn", "2b", 0, 0.5, 0.5]], "relaxed_in": "r²SCAN", "starting_structure": "a calculated one from the Materials Project", "slab": {"atoms": 15, "thickness_A": 14.4, "surface_cell": {"a": 4.35, "b": 5.66, "gamma": 67.4}}}, "ground_state": {"method": "r²SCAN", "program": "our DFT code", "energy_above_hull_meV_per_atom": 48, "magnetic_order_without_4f_moments": "none"}, "notes_on_the_results": {"notes": ["The cut breaks 17.6 Pr–Ni (3.05 Å), 13.2 Pr–Pr (3.52 to 3.70 Å), 8.8 Pr–Sn (3.37 Å) and 4.4 Ni–Ni (2.41 Å) bonds per nm², for the two new faces together.", "Another cut of this face gives 1.12 J/m²."]}, "run_times": {"this_property": ["The learned potential PET-OMat, first guess at the structure, which DFT may not use (5 atoms): 9 s on 4 vCPUs (Intel Xeon).", "The learned potential PET-OMat, screening and relaxations of candidate slabs, 4 runs (at most 112 atoms): from 26 s (1 face) to 85 s (12 faces) on 16 vCPUs, summing to 2.9 min.", "Our DFT code, r²SCAN relaxation in a fixed cell, 6 runs (cell with vacuum): from 24 s (15 atoms, 81 k-points, 5 steps) to 67 s (30 atoms, 35 k-points, 5 steps) on 16 vCPUs (AMD EPYC), summing to 4.6 min.", "Our DFT code, r²SCAN single point, 9 runs: from 14 s (15 atoms, 169 k-points, cell with vacuum) to 91 s (40 atoms, 60 k-points, cell with vacuum) on 16 vCPUs (AMD EPYC), summing to 6.5 min.", "Our DFT code, r²SCAN single point, 2 runs (5 atoms): 36 s (1,700 k-points) and 72 s (1,950 k-points) on 4 vCPUs (AMD EPYC).", "Together these used 3.9 vCPU-hours.", "These runs were for 6 cuts of its faces together."]}}